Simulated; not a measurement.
{"series": "Wet etching by H₃PO₄, with 3 further water molecules: M(OH)F₂–OM(OH)₃", "what_changes": "the element M", "about": "These values are gathered from the members' own records, and the series may have further members that aren't given here. A pair of members is compared in the methods that have both. The methods disagree on it if two put it in opposite orders, each by more than any stated margin, and it's otherwise too close to tell if one is within that margin. Signs are counted likewise. A percentage is null where the mean size is within the margin. Agreement between methods doesn't show that they're right.", "quantities": [{"quantity": "the free-energy barrier at 25 °C, in kJ/mol, as the largest rise from the separate reactants, their complex or an intermediate", "methods_and_checks": ["Each cluster is a free molecule, whose name gives the bond that breaks after a dash, or as atoms 1 and 2 of its SMILES, and one step's rate isn't a film's etch rate. The functionals' values are def2-TZVPD single points by PySCF 2.15.1, in SMD water unless another continuum is named, on B3LYP-D4's structures, which a learned potential proposed, and with B3LYP-D4's vibrations. Any CCSD(T) is Psi4 1.11's DLPNO, with MP2's correction to the basis limit and ωB97M-V's solvation. The separate reactants are the cluster alone, and the etchant with its waters, each at 1 mol/L but for water, which is pure. Every method's barrier is along the path whose top is the lowest found by ωB97M-V, though it may start from a minimum beside that path, and every method's highest free energy is on that same path, which needn't be the lowest by the other methods. These calculations missed their check against measurements. ωB97M-V's barriers are 13 kJ/mol (17%) off on average for molecules in water, and order 49 of 53 clearly different pairs rightly, but its differences are about as far off as the measured ones are large. Against films' etch rates it's 27 kJ/mol (30%) off for Si, Ge and their compounds, and 44 (54%) too low for metals' oxides. It orders only 24 of 35 clear pairs of films rightly, and wrongly makes nitride faster than silica in dilute HF, and Ge slower than Si in H₂O₂.", {"for": ["Sn(OH)F₂–OSn(OH)₃", "Ti(OH)F₂–OTi(OH)₃", "Zr(OH)F₂–OZr(OH)₃", "Hf(OH)F₂–OHf(OH)₃"], "about": "A metal starts with at most four neighbours here, fewer than it has in many solids, and so may react far more easily than its film. Its levels include its uptake of water, which is taken to be fast, so they aren't like for like with a nonmetal's. It can take up only the case's own few waters, which it shares with any second metal, so it may still have too few."}], "members": [{"member": "Ge(OH)F₂–OGe(OH)₃", "note": "Associative.", "ωB97M-V": 37.4, "PBE0-D3(BJ)": 30.7, "r²SCAN-D4": 33.3, "LC-ωPBE-D3(BJ)": 35.0}, {"member": "Sn(OH)F₂–OSn(OH)₃", "note": "Binding first. Its record lists a doubt.", "ωB97M-V": 50.2, "PBE0-D3(BJ)": 45.4, "r²SCAN-D4": 47.4, "LC-ωPBE-D3(BJ)": 51.8}, {"member": "Ti(OH)F₂–OTi(OH)₃", "note": "Binding first.", "ωB97M-V": 55.5, "PBE0-D3(BJ)": 52.2, "r²SCAN-D4": 54.9, "LC-ωPBE-D3(BJ)": 56.1}, {"member": "Zr(OH)F₂–OZr(OH)₃", "note": "Binding first.", "ωB97M-V": 48.8, "PBE0-D3(BJ)": 52.6, "r²SCAN-D4": 50.4, "LC-ωPBE-D3(BJ)": 49.2}, {"member": "Hf(OH)F₂–OHf(OH)₃", "note": "Binding first.", "ωB97M-V": 56.5, "PBE0-D3(BJ)": 48.5, "r²SCAN-D4": 47.5, "LC-ωPBE-D3(BJ)": 53.3}]}, {"quantity": "the path's highest free energy above the separate reactants at 25 °C, in kJ/mol", "methods_and_checks": ["Each cluster is a free molecule, whose name gives the bond that breaks after a dash, or as atoms 1 and 2 of its SMILES, and one step's rate isn't a film's etch rate. The functionals' values are def2-TZVPD single points by PySCF 2.15.1, in SMD water unless another continuum is named, on B3LYP-D4's structures, which a learned potential proposed, and with B3LYP-D4's vibrations. Any CCSD(T) is Psi4 1.11's DLPNO, with MP2's correction to the basis limit and ωB97M-V's solvation. The separate reactants are the cluster alone, and the etchant with its waters, each at 1 mol/L but for water, which is pure. Every method's barrier is along the path whose top is the lowest found by ωB97M-V, though it may start from a minimum beside that path, and every method's highest free energy is on that same path, which needn't be the lowest by the other methods. These calculations missed their check against measurements. ωB97M-V's barriers are 13 kJ/mol (17%) off on average for molecules in water, and order 49 of 53 clearly different pairs rightly, but its differences are about as far off as the measured ones are large. Against films' etch rates it's 27 kJ/mol (30%) off for Si, Ge and their compounds, and 44 (54%) too low for metals' oxides. It orders only 24 of 35 clear pairs of films rightly, and wrongly makes nitride faster than silica in dilute HF, and Ge slower than Si in H₂O₂.", {"for": ["Sn(OH)F₂–OSn(OH)₃", "Ti(OH)F₂–OTi(OH)₃", "Zr(OH)F₂–OZr(OH)₃", "Hf(OH)F₂–OHf(OH)₃"], "about": "A metal starts with at most four neighbours here, fewer than it has in many solids, and so may react far more easily than its film. Its levels include its uptake of water, which is taken to be fast, so they aren't like for like with a nonmetal's. It can take up only the case's own few waters, which it shares with any second metal, so it may still have too few."}], "members": [{"member": "Ge(OH)F₂–OGe(OH)₃", "ωB97M-V": 13.3, "PBE0-D3(BJ)": 9.1, "r²SCAN-D4": 3.5, "LC-ωPBE-D3(BJ)": 13.5}, {"member": "Sn(OH)F₂–OSn(OH)₃", "ωB97M-V": -107.5, "PBE0-D3(BJ)": -92.1, "r²SCAN-D4": -118.2, "LC-ωPBE-D3(BJ)": -105.2}, {"member": "Ti(OH)F₂–OTi(OH)₃", "ωB97M-V": -8.6, "PBE0-D3(BJ)": 6.7, "r²SCAN-D4": -10.1, "LC-ωPBE-D3(BJ)": -0.9}, {"member": "Zr(OH)F₂–OZr(OH)₃", "ωB97M-V": -97.4, "PBE0-D3(BJ)": -70.4, "r²SCAN-D4": -91.0, "LC-ωPBE-D3(BJ)": -95.9}, {"member": "Hf(OH)F₂–OHf(OH)₃", "ωB97M-V": -101.4, "PBE0-D3(BJ)": -82.8, "r²SCAN-D4": -97.6, "LC-ωPBE-D3(BJ)": -103.1}]}, {"quantity": "the free energy of the whole reaction with the neutral reagent, between separate molecules with no explicit water at 25 °C, in kJ/mol", "methods_and_checks": ["Each cluster is a free molecule, whose name gives the bond that breaks after a dash, or as atoms 1 and 2 of its SMILES, and one step's rate isn't a film's etch rate. The functionals' values are def2-TZVPD single points by PySCF 2.15.1, in SMD water unless another continuum is named, on B3LYP-D4's structures, which a learned potential proposed, and with B3LYP-D4's vibrations. Any CCSD(T) is Psi4 1.11's DLPNO, with MP2's correction to the basis limit and ωB97M-V's solvation. The separate reactants are the cluster alone, and the etchant with its waters, each at 1 mol/L but for water, which is pure.", "Against eight measured equilibria, ωB97M-V's net reactions are 28 kJ/mol (109%) too favourable for the four in which HF replaces a borate's OH, and 6 (47%) off on average for the rest."], "members": [{"member": "Ge(OH)F₂–OGe(OH)₃", "ωB97M-V": 14.5, "PBE0-D3(BJ)": 14.6, "r²SCAN-D4": 15.4, "LC-ωPBE-D3(BJ)": 13.2, "CCSD(T)": 15.7, "ωB97M-V in C-PCM": 23.6}, {"member": "Sn(OH)F₂–OSn(OH)₃", "ωB97M-V": -7.5, "PBE0-D3(BJ)": -6.6, "r²SCAN-D4": -5.0, "LC-ωPBE-D3(BJ)": -9.2, "CCSD(T)": -4.3, "ωB97M-V in C-PCM": -4.0}, {"member": "Ti(OH)F₂–OTi(OH)₃", "ωB97M-V": 12.4, "PBE0-D3(BJ)": 12.8, "r²SCAN-D4": 14.8, "LC-ωPBE-D3(BJ)": 9.7, "CCSD(T)": 19.9, "ωB97M-V in C-PCM": 18.7}, {"member": "Zr(OH)F₂–OZr(OH)₃", "ωB97M-V": -12.7, "PBE0-D3(BJ)": -9.7, "r²SCAN-D4": -6.8, "LC-ωPBE-D3(BJ)": -16.2, "CCSD(T)": -6.4, "ωB97M-V in C-PCM": -8.1}, {"member": "Hf(OH)F₂–OHf(OH)₃", "ωB97M-V": -11.1, "PBE0-D3(BJ)": -9.4, "r²SCAN-D4": -6.3, "LC-ωPBE-D3(BJ)": -15.2, "CCSD(T)": -6.4, "ωB97M-V in C-PCM": -4.3}], "agreement": {"margin": 4.0, "all methods": {"on_each_member's_sign": {"agree": 4, "disagree": 0, "too_close_to_tell": 1}, "on_each_pair's_order": {"agree": 6, "disagree": 1, "too_close_to_tell": 3}}, "PBE0-D3(BJ) against ωB97M-V": {"on_each_member's_sign": {"agree": 5, "disagree": 0}, "on_each_pair's_order": {"agree": 6, "disagree": 0, "too_close_to_tell": 4}, "mean_difference": 1.22, "mean_absolute_difference_as_percent_of_the_mean_size": 10.5, "mean_absolute_difference_in_changes_between_members_as_percent_of_their_mean_size": 9.1}, "r²SCAN-D4 against ωB97M-V": {"on_each_member's_sign": {"agree": 5, "disagree": 0}, "on_each_pair's_order": {"agree": 6, "disagree": 0, "too_close_to_tell": 4}, "mean_difference": 3.3, "mean_absolute_difference_as_percent_of_the_mean_size": 28.4, "mean_absolute_difference_in_changes_between_members_as_percent_of_their_mean_size": 15.9}, "LC-ωPBE-D3(BJ) against ωB97M-V": {"on_each_member's_sign": {"agree": 5, "disagree": 0}, "on_each_pair's_order": {"agree": 7, "disagree": 0, "too_close_to_tell": 3}, "mean_difference": -2.66, "mean_absolute_difference_as_percent_of_the_mean_size": 22.9, "mean_absolute_difference_in_changes_between_members_as_percent_of_their_mean_size": 9.5}, "CCSD(T) against ωB97M-V": {"on_each_member's_sign": {"agree": 5, "disagree": 0}, "on_each_pair's_order": {"agree": 6, "disagree": 0, "too_close_to_tell": 4}, "mean_difference": 4.58, "mean_absolute_difference_as_percent_of_the_mean_size": 39.3, "mean_absolute_difference_in_changes_between_members_as_percent_of_their_mean_size": 20.2}, "ωB97M-V in C-PCM against ωB97M-V": {"on_each_member's_sign": {"agree": 4, "disagree": 0, "too_close_to_tell": 1}, "on_each_pair's_order": {"agree": 7, "disagree": 0, "too_close_to_tell": 3}, "mean_difference": 6.06, "mean_absolute_difference_as_percent_of_the_mean_size": 52.1, "mean_absolute_difference_in_changes_between_members_as_percent_of_their_mean_size": 17.2}}}]}